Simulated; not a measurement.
{"series": "Si2H6* + I* → SiH3SiH2* + HI* on Mo₃Si(110)", "what_changes": "the layer that covers the face", "about": "These values are gathered from the members' own records, and the series may have further members that aren't given here. A pair of members is compared in the methods that have both. The methods disagree on it if two put it in opposite orders, each by more than any stated margin, and it's otherwise too close to tell if one is within that margin. Signs are counted likewise. A percentage is null where the mean size is within the margin. Agreement between methods doesn't show that they're right.", "quantities": [{"quantity": "the top above the reactants, in eV", "methods_and_checks": ["Plane-wave PAW DFT. rev-vdW-DF2 made the structures and vibrations, from starts that learned potentials proposed, and r²SCAN+rVV10, optB88-vdW and RPBE are single points on those structures. optB88-vdW is close kin to rev-vdW-DF2, so their agreement shows little. RPBE has no dispersion, so it binds large fragments too weakly, to the slab and to each other. A star marks what is adsorbed. Energies are electronic, with no zero-point energy unless they say so. PET-MAD ran with D3 dispersion. A covered cell keeps its whole layer, and no barrier to getting through that is counted. Against 15 barriers of small molecules on Ru, Rh, Ir and NiAl, derived from measurements (three are those of functionals that match molecular beams, one of them RPBE), the mean absolute error was 0.41 eV (46% of the mean size) in rev-vdW-DF2, 0.50 (55%) in r²SCAN+rVV10, 0.35 (39%) in optB88-vdW and 0.16 (18%) in RPBE. On average rev-vdW-DF2 put the 7 from the gas 0.56 eV (77%) too low, the 5 splittings on the surface 0.29 eV (31%) too low and the 3 recombinations 0.28 eV (22%) too high. In rev-vdW-DF2, 29 differences between them of over 0.2 eV (0.87 on average) were 58% off, and 86% had the right sign. So rev-vdW-DF2 missed our pass mark (0.2 eV and 25%, with differences under 50% off and 85% right in sign). RPBE met it. Trends between faces are barely tested. No measured case had a halogen, a precursor or a large ligand, or was on Mo or a silicide. That check is of clean faces. Among spectators only two values were checked, water's binding among O on Ru and CO's barrier to burning among O on Rh (with 0.44 of a layer, against the measured 0.5), and the mean absolute error was 0.18 eV (20% of the mean size) in rev-vdW-DF2, 0.33 (37%) in r²SCAN+rVV10, 0.18 (21%) in optB88-vdW and 0.27 (30%) in RPBE. These are too few for a pass."], "members": [{"member": "none", "r²SCAN+rVV10": 1.57, "optB88-vdW": 1.45, "RPBE": 1.55}, {"member": "I*, 8 in the cell, or 5.9 a nm²", "note": "Its own record lists doubts. ", "rev-vdW-DF2": 1.33, "r²SCAN+rVV10": 1.42, "optB88-vdW": 1.51, "RPBE": 2.05}]}]}